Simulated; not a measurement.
{"formula": "YSi2", "space_group": "P6/mmm", "property": "relaxed structure and ground state", "method": {"name": "vdW-DF-cx", "program": "VASP 6.6.1", "in_general": "The crystal is relaxed with density functional theory in VASP, a plane-wave PAW code, using vdW-DF-cx, a nonlocal van der Waals functional, with spin. DFT starts from a learned potential's guess (PET-MAD or PET-OMat) where that lies near the starting structure, and from the starting structure too where the guess goes far. A few collinear magnetic orders are tried wherever a moment survives, and the relaxation keeps the starting symmetry unless such an order lowers it. All this is at 0 K, for perfectly ordered crystals, without zero-point energy, spin–orbit coupling or a Hubbard U. VASP gives the energies, forces and stresses, and our own optimiser moves the atoms and the cell, with the stress corrected for the finite cutoff.", "caveats": ["The real crystal lacks some of its Si. This is the ideal structure, with none missing."]}, "structure": {"cell": {"a": 4.08, "c": 3.906}, "sites": [["Y", "1a", 0, 0, 0], ["Si", "2d", "1/3", "2/3", 0.5]], "relaxed_in": "vdW-DF-cx", "starting_structure": "a calculated one from the Materials Project", "before_relaxation": {"space_group": "P6/mmm", "cell": {"a": 4.075, "c": 3.99}, "sites": [["Y", "1a", 0, 0, 0], ["Si", "2d", "1/3", "2/3", 0.5]]}}, "values": {"volume_Å3_per_atom": 18.77, "density_g_per_cm3": 4.28, "formation_energy_eV_per_atom": -0.599, "band_gap_eV": 0.0, "magnetic_order": "none"}, "notes_on_the_results": {"notes": ["Relaxed YSi₂: space group P6/mmm, 3 atoms in the primitive cell, 18.77 Å³ per atom, 4.28 g/cm³", "Neighbours: Y has 12 Si at 3.06 Å. Si has 3 Si at 2.36 Å and 6 Y at 3.06 Å. The shortest Y–Y distance is 3.91 Å.", "Formation energy: −0.599 eV per atom, from hcp Y (space group P6_3/mmc) and Si (space group Fd-3m).", "Magnetism: no moments. No lower state came from starting with parallel spins.", "Band gap (vdW-DF-cx): none, so it is a metal. The density of states at the Fermi level, averaged over about 0.1 eV, is 0.66 per eV per atom."]}, "run_times": {"this_calculation": ["VASP, vdW-DF-cx single point, 3 runs (3 atoms, light settings): from 15 s (8×8×8 k-mesh) to 30 s (8×8×8 k-mesh, spin-polarised) on 16 vCPUs (AMD EPYC), summing to 75 s.", "The learned potential PET-OMat, finite-difference Hessian to precondition DFT's relaxation, 2 runs (3 atoms): 7 to 9 s each on 4 vCPUs.", "VASP, vdW-DF-cx relaxation, 2 runs (3 atoms): 56 s (8×8×8 k-mesh, 3 steps) and 5.4 min (2,366 k-points, 4 steps) on 16 vCPUs (AMD EPYC).", "VASP, vdW-DF-cx single point with band energies (3 atoms, 10×10×10 k-mesh, bands at 188 k-points): 44 s on 16 vCPUs (AMD EPYC).", "Together these used 2.2 vCPU-hours."]}}